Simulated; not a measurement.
{"material": "amorphous Si₅₃Al₄₇ oxynitride with 50% N", "nominal_atomic_percent": {"Al": 19.49, "N": 29.27, "O": 29.27, "Si": 21.97}, "how_its_cells_were_made": "The learned potential PET-MAD-S 1.6 cooled 6 melts of about 99 atoms (starting temperature 3600 to 4100 K) at 79 to 90 K/ps, with its pressure corrected to DFT's, to 45% of their starting temperature, and then to 300 K in a few ps. VASP, in r²SCAN+rVV10 without spin, then relaxed each glass's atoms and volume at 0 K. Springs kept the hot anions from pairing. So fast a quench leaves more disorder than a real glass has, and the composition may really crystallise or unmix.", "cells": 6, "density": {"method": "The volume that VASP's r²SCAN+rVV10 gave after the learned potential's quench.", "known_error": "It was 4% from the measured density (root mean square) in 45 oxide glasses and dense films.", "g_per_cm3": 2.97}, "thermal_conductivity": {"method": "Calculated by the harmonic theory of Allen and Feldman, in r²SCAN+rVV10 without spin, by our plane-wave PAW DFT code. That relaxed each cell's atoms again at its volume, to 0.003 eV/Å, and found its force constants by perturbation theory, at 500 eV and Γ. They were interpolated to 4×4×4 wavevectors, with the long-ranged forces of the Born charges. A mode's diffusivity sums its couplings to the others by the heat flux, and we gave that sum's delta function a Gaussian's standard deviation of 1.6 to 1.7 meV, which is four spacings of the lower half of the modes. The modes have Bose–Einstein statistics, and the structure is frozen at every temperature. Anharmonicity, the long free paths of sound waves, any electrons' heat and a film's interfaces are left out.", "known_error": "It usually reads low, and it failed its check on films. For about 55 bulk oxide glasses at room temperature, it gave a median 0.8 of the measured value, and 0.65 to 1.1 for eight in ten. About a quarter of those were measured as diffusivities, which we multiplied by our own heat capacities. For 19 oxide and nitride films the median was 0.8 too, but that range was 0.5 to 1.6, and it predicted the changes between one laboratory's films no better than assuming none. In–Zn and In–Ga–Zn oxides read 0.45 to 0.75, and no oxide of Hf or Zr could be checked. Other temperatures are nearly unchecked, and the cold values can be much lower still, as Si₃N₄'s was at 100 K.", "numerical_tests": "In tests on three to fourteen oxide cells each, other k-points, a higher cutoff or HSE06 moved the value at 300 K by under 2%. Twice the atoms moved Al₂O₃'s by 2%, and SiO₂'s by −1 ± 8%. VASP's force constants, with our own sum, agreed within 3% in two cells.", "cautions": ["Some of these results are doubtful; see the notes after them."], "at_300_k_w_per_m_k": 1.29, "its_standard_error_over_the_cells": 0.02, "by_cell_at_300_k_w_per_m_k": {"1": 1.26, "2": 1.24, "3": 1.28, "4": 1.35, "5": 1.33, "6": 1.29}, "thermal_diffusivity_at_300_k_mm2_per_s": 0.592, "by_temperature_w_per_m_k": {"100 K": 0.501, "150 K": 0.789, "200 K": 1.01, "250 K": 1.17, "300 K": 1.29, "400 K": 1.45, "500 K": 1.55, "600 K": 1.61}, "notes_on_the_results": {"cautions": ["In cells 1, 2, 5 and 6, halving or doubling the Gaussian changes the value at 100 K by 12 to 13%."]}}, "minimum_thermal_conductivity": {"method": "Cahill and Pohl's formula, for comparison, with the speeds of sound from Voigt's averages of VASP's r²SCAN+rVV10 elastic constants. For those a learned potential proposed how the ions follow a strain.", "known_error": "For about 75 oxides and nitrides, the value at 300 K was a median 1.0 times the measured one, and 0.7 to 1.6 for eight in ten. Such cells' Young's moduli average about a fifth under the measured ones, so the speeds are probably a tenth low.", "longitudinal_and_transverse_speeds_km_per_s": [8.59, 4.85], "at_300_k_w_per_m_k": 1.5, "at_high_temperature_w_per_m_k": 2.0}, "thermodynamics": {"method": "Our harmonic sums over the same r²SCAN+rVV10 modes of our DFT code, at constant volume.", "known_error": "They weren't checked against measurements. They leave out anharmonicity, expansion, the glass transition and the configurational entropy.", "heat_capacity_j_per_g_k": {"100 K": 0.201, "150 K": 0.363, "200 K": 0.508, "250 K": 0.632, "300 K": 0.735, "400 K": 0.885, "500 K": 0.982, "600 K": 1.05}, "vibrational_entropy_at_300_k_j_per_k_and_mole_of_atoms": 11.9, "zero_point_energy_mev_per_atom": 102.0}, "vibrations": {"method": "Our sums over the same harmonic r²SCAN+rVV10 modes and Allen–Feldman diffusivities of our DFT code, with the cells pooled. A participation ratio is 1 where all atoms share a mode's energy equally.", "known_error": "They weren't checked against measurements. In four cells of various glasses, VASP's wavenumbers agreed within about 5 cm⁻¹ (root mean square). So small a cell describes the lowest band poorly, and overstates a localised mode's participation ratio.", "columns": ["per cent of the modes", "their mean diffusivity in mm²/s", "per cent of the conductivity at 300 K", "their mean participation ratio at Γ", "per cent of the infrared intensity at Γ, by the Born charges of every cell"], "by_wavenumber_per_cm": {"0 to 100": [1.7, 1.668, 8.2, 0.26, 0.3], "100 to 200": [9.3, 0.859, 21.7, 0.45, 1.1], "200 to 300": [13.2, 0.712, 23.7, 0.46, 2.5], "300 to 400": [13.9, 0.611, 19.2, 0.48, 5.0], "400 to 500": [11.7, 0.506, 11.6, 0.47, 8.0], "500 to 600": [9.8, 0.411, 6.6, 0.4, 7.4], "600 to 700": [9.3, 0.316, 4.0, 0.36, 12.2], "700 to 800": [8.5, 0.225, 2.0, 0.28, 17.0], "800 to 900": [7.4, 0.22, 1.4, 0.21, 16.7], "900 to 1000": [6.2, 0.222, 0.9, 0.16, 13.4], "1000 to 1100": [5.4, 0.235, 0.6, 0.14, 9.7], "1100 to 1200": [3.1, 0.208, 0.2, 0.07, 5.7], "1200 to 1300": [0.4, 0.099, 0.0, 0.02, 0.7], "1300 to 1400": [0.1, 0.087, 0.0, 0.02, 0.2]}}, "dielectric_response": {"method": "Perturbation theory in r²SCAN+rVV10 by our DFT code, on a shifted 2×2×2 mesh, with the ions' part from the harmonic modes at Γ. One soft mode can dominate that part in a cell, so these are medians over every cell.", "known_error": "These weren't themselves checked against measurements. In 356 oxide cells both constants were a median 2% above those of a method in VASP, whose static constant erred by about 25% against measured oxides. That one was 1.6 to 1.8 times too high for five of nine films with much La or Zr, and only 0.4 to 0.6 of the four highest measured constants, those of Nb₂O₅, SrTa₂O₆, LaLuO₃ and a bismuth borate.", "electronic_dielectric_constant": 3.35, "static_dielectric_constant": 8.48, "mean_born_charges_e": {"Al": 2.78, "N": -2.28, "O": -1.96, "Si": 3.21}}, "run_times": ["r²SCAN+rVV10 relaxation, perturbation theory with a field and Allen–Feldman sums in our DFT code, 6 runs (99 to 101 atoms): 338 to 441 s each on 16 vCPUs (AMD EPYC)."]}